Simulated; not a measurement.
{"formula": "Rb2Er2PaS6", "space_group": "C2/m", "property": "effective masses", "method": {"name": "r²SCAN+rVV10 without spin–orbit coupling or phonons, as the bare bands' conductivity masses, averaged over each edge's carriers at 300 K", "program": "Our DFT code and BoltzTraP2 26.3.1", "known_error": "We have no test on magnets or on bands as narrow as its holes', whose masses depend strongly on the functional, and whose real carriers often hop as small polarons."}, "notes": ["A carrier's mass is the harmonic mean over directions.", "The distance to the next band is the least at one k-point, among the states within 0.1 eV of the edge.", "A density-of-states mass is that of one band with both spins which would hold as many carriers.", "Real 4f levels, which are left out, can lie within the gap, and then take the place of a band edge.", "The moments are held in their order, which a real crystal may have lost at 300 K. Another order, even of nearly the same energy, can halve or double a heavy mass.", "Values are capped at 50 mₑ. A heavier mass is only rough, and the interpolation's noise can make it far too light.", "In reality an actinide's 5f bands are much changed by spin–orbit coupling and by correlation, which are left out, so the figures for any edge that is made of them are only a rough guide.", "Coordinates of k are in the reciprocal axes of the conventional cell.", "The remaining notes are on the crystal's structure and ground state.", "Few compounds of Pa have been made, so a missing competing phase is likelier than usual.", "Er is calculated as trivalent, with its 4f electrons held in the core, so their moment and levels are left out. Its PAW file is pslibrary's, regenerated with an added f projector that was set by agreement with VASP.", "A partly filled 5f shell has several states in r²SCAN, and a calculation can end in one that is up to 0.1 eV per atom above the lowest, with another gap and another ranking of the magnetic orders.", "r²SCAN puts the filled 5f levels of protactinium too high and the empty ones too low, so the real gap may be much wider than r²SCAN's.", "The ground state's values with spin–orbit coupling are our DFT code's without it, plus the changes that VASP finds in r²SCAN, since our DFT code can't add it with our PAW files that hold 4f electrons in the core.", "r²SCAN+rVV10 can choose the wrong magnetic order, or give one to a crystal that really has none."], "caution": "Some of these results are doubtful; see the notes after them.", "structure": {"cell": {"a": 6.905, "b": 11.979, "c": 8.09, "beta": 106.65}, "sites": [["Rb", "4g", 0, 0.1676, 0], ["Er", "4h", 0, 0.3337, 0.5], ["Pa", "2c", 0, 0, 0.5], ["S", "4i", 0.2712, 0, 0.311], ["S", "8j", 0.2299, 0.168, 0.6886]], "relaxed_in": "r²SCAN+rVV10", "starting_structure": "a calculated one from the Alexandria database"}, "values": {"electron_mass_mₑ": 1.5, "electron_masses_by_direction_mₑ": {"at 17° from a": 1.4, "along b": 1.5, "at 17° from the normal to the ab plane": 1.6}, "electron_density_of_states_mass_mₑ": 1.8, "effective_density_of_conduction_states_at_300_K_per_cm3": 5.9e+19, "conduction_bottom_at": "zone-boundary point k = (0.5, 0.5, −0.5)", "distance_to_the_next_conduction_band_of_its_spin_eV": 0.05, "distance_to_the_conduction_bottom_of_the_other_spin_eV": 0.11, "hole_mass_mₑ": "over 50", "hole_masses_by_direction_mₑ": {"at 2° from a": 34, "along b": "over 50", "at 2° from the normal to the ab plane": "over 50"}, "hole_density_of_states_mass_mₑ": 11, "effective_density_of_valence_states_at_300_K_per_cm3": 9.7e+20, "valence_top_at": "Γ", "distance_to_the_next_valence_band_of_its_spin_eV": 2.32, "distance_to_the_valence_top_of_the_other_spin_eV": 2.29}, "ground_state": {"method": "r²SCAN+rVV10", "program": "our DFT code", "energy_above_hull_meV_per_atom": 11, "magnetic_order_without_4f_moments": "ferromagnetic", "kind_of_order_is_decided_in_this_method": false}, "notes_on_the_results": {"notes": ["Holes, whose edge lies at Γ: 33.7 mₑ at 2° from a, 60 along b and 260 at 2° from the normal to the ab plane, with a harmonic mean of 60. Their density-of-states mass, that of one band with both spins which would hold as many carriers as all their valleys do, is 11.4 mₑ. At the edge's own wavevector, the next band of its spin lies 2.37 eV lower. Among the states within 0.1 eV of the edge, that vertical distance falls to about 2.32 eV. The other spin's edge lies about 2.29 eV lower.", "HSE06 puts the valence top at zone-boundary point k = (0, 1, 0), so the holes' masses may differ from these.", "The gap of these bands, 0.68 eV, is well under HSE06's, 1.99, so their edges may be other states than the real ones, or have other shapes.", "The remaining notes are on the crystal's structure and ground state.", "The ground state's moments on protactinium are the spins alone, without the orbital moments that spin–orbit coupling brings. The real moments on protactinium, and their order, may be quite different, or they may vanish.", "The magnetic order is undecided, since the lowest states are too close to rank with confidence."]}, "run_times": {"this_property": ["Our DFT code, r²SCAN+rVV10 single point with band energies, 6 runs (11 atoms, 144 k-points, spin-polarised): from 15 s (bands at 55 k-points) to 60 s (bands at 287 k-points) on 16 vCPUs, summing to 3.4 min.", "BoltzTraP2, band interpolation and Boltzmann transport (11 atoms, 8 bands, 591 irreducible k-points): 34 s on 4 vCPUs (AMD EPYC).", "Together these used 57 vCPU-minutes."]}}